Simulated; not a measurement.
{"formula": "Ni3Cu", "space_group": "Cmmm", "property": "optical response and colour of a metal", "method": {"name": "r²SCAN", "program": "dft", "known_error": "In our tests on 21 metals, its reflectance near 633 nm missed the measured one by 4 percentage points in the median, but by 19 to 28 in copper, TiN and AuAl₂, and in an earlier test by 38 in VN."}, "notes": ["The spectrum is that of independent particles, without local fields or spin–orbit coupling. The free electrons' damping isn't calculated, but taken as 0.1 eV. The transitions between bands are smeared by 0.1 eV, and their lifetimes, which would smooth peaks and dips, are left out.", "A reflectance is a flat surface's at normal incidence, and the colour is that of its mirror reflection in daylight. They and ε are means over polarisations. The film is free-standing and has that mean ε, and the sunlight is AM1.5G. The sphere is far smaller than the wavelength, and a value for a range is a mean over photon energy.", "r²SCAN puts the filled d bands of Cu too high, so any transitions from them begin too low, in a true metal by some tenths of an eV. These are the figures of the magnetic order that is given, and can change much with that order. The plasma energy and colour can be far off if the moments are false.", "The lowest plasmon is taken as the first energy at which ε₁ rises through zero with an ε₂ under 2, or under 5 if that zero is sharp. The strongest peak of energy loss can lie far higher.", "The remaining notes are on the crystal's structure and ground state.", "r²SCAN can give a metal moments that are too large, or that the real one lacks, and can choose the wrong order."], "caution": "The crystal's structure or ground state is in some doubt; see the notes after the results.", "values": {"unscreened_plasma_energy_of_free_electrons_eV": 6.91, "least_unscreened_plasma_energy_over_polarisations_eV": 6.29, "polarisation_of_plasmon_and_onset": "along a", "lowest_plasmon_eV": 4.91, "interband_onset_eV": null, "width_of_clear_window_above_plasmon_eV": 0.0, "reflectance_percent": {"450 nm": 64, "550 nm": 67, "633 nm": 69, "650 nm": 69}, "permittivity_at_633_nm": {"ε1": -13, "ε2": 19}, "interband_ε2": {"0.5 eV": 60, "0.75 eV": 39, "1 eV": 33, "1.25 eV": 26, "1.5 eV": 21, "2 eV": 18, "3 eV": 9.4, "5 eV": 4.7}, "plasmonic_quality_−ε1/ε2_at_633_nm": 0.69, "colour_CIELAB": {"L*": 86, "a*": 0, "b*": 3, "C*": 3}, "sunlight_absorbed_by_an_opaque_piece_percent": 27, "daylight_through_a_10_nm_film_percent": 23, "width_of_hyperbolic_range_eV": 0.0, "absorption_of_a_small_sphere_in_water_um2_per_um3": {"400 to 700 nm": 17, "700 to 1350 nm": 3.6}, "mean_interband_ε2_from_800_to_2500_nm": 34}, "structure": {"cell": {"a": 2.531, "b": 4.129, "c": 8.272}, "sites": [["Ni", "2a", 0, 0, 0], ["Ni", "4l", 0, 0.5, 0.2464], ["Cu", "2d", 0, 0, 0.5]], "relaxed_in": "r²SCAN", "starting_structure": "a calculated one from the Materials Project"}, "ground_state": {"method": "r²SCAN", "program": "dft", "energy_above_hull_meV_per_atom": 97, "magnetic_order": "ferromagnetic", "kind_of_order_is_decided_in_this_method": false}, "notes_on_the_results": {"notes": ["The free electrons' plasma energy is 6.91 eV (7.4 along a, 7.0 along b and 6.3 along c). The plasmon is given for light polarised along a, where the crystal conducts best. With the transitions between bands, the lowest plasmon lies at 4.91 eV, where that polarisation's ε₁ rises through zero and ε₂, with the free electrons' part, is 3.9. With such a loss a zero counts only if its width is under a fifth of its energy, and this one's width is 0.87 eV. By axis, the lowest plasmons are: 4.91 eV along a, none under 8 eV (a zero at 4.82 eV is too damped) along b and 4.81 eV along c.", "Up to 8 eV, the mean ε₂ of the transitions between bands has a local peak of 7.2 at 5.9 eV. For light polarised along a, the ε₂ of the transitions between bands is already over 1 at 0.3 eV, the lowest energy that is looked at, so no onset is given. It is over 1 at the plasmon, so no clear window, in which it would stay under 1, opens there.", "Between 0.5 and 5 eV, a small sphere of it in water absorbs with its most prominent peak at 4.52 eV, where its cross-section for each volume is 99 μm² per μm³ and ε is −2.3 + 4.3i for the polarisation that absorbs most. The sphere's plasmon needs ε₁ near −3.5 and a small ε₂.", "From 5.20 eV to 5.44 eV, ε₁ is negative for one polarisation and positive for another, and that is the widest of several such stretches. But to count as hyperbolic it has to be larger in size than ε₂ in both, and no such range is 0.05 eV wide. Within that stretch it comes nearest at 5.32 eV, where ε is −0.49 + 5.9i along a, 0.17 + 7.0i along b and 0.63 + 6.9i along c.", "The remaining notes are on the crystal's structure and ground state.", "Another structure of this formula, one from Alexandria in space group R-3m, lies 71 meV per atom below the crystal.", "The magnetic order is undecided, since the lowest states are too close to rank with confidence."]}, "run_times": {"this_property": ["r²SCAN single point with independent-particle optics (4 atoms, 4,800 k-points, 1,200-point k-mesh for the optics, 71 bands, k·p interpolation between the k-points, spin-polarised): 34 s on 16 vCPUs (AMD EPYC)."]}}